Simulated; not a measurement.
{"formula": "Sr2P6O17", "space_group": "P2_1", "property": "effective masses", "method": {"name": "r²SCAN without spin–orbit coupling or phonons, as the bare bands' conductivity masses, averaged over each edge's carriers at 300 K", "program": "The DFT code and BoltzTraP2 26.3.1", "known_error": "We have no test on bands as narrow as its holes', whose masses depend strongly on the functional, and whose real carriers often hop as small polarons, while in our tests the electrons' masses of 12 semiconductors were 8% off HSE06's."}, "notes": ["A carrier's mass is the harmonic mean over directions.", "The distance to the next band is the least at one k-point, among the states within 0.1 eV of the edge.", "A density-of-states mass gives the effective density of states at 300 K, and can lie under the conductivity mass where a band isn't parabolic.", "Values are capped at 50 mₑ. A heavier mass is only rough, and the interpolation's noise can make it far too light.", "The remaining notes are on the crystal's structure and ground state.", "The gap in r²SCAN is typically 20 to 30% too narrow, by our tests."], "values": {"electron_mass_mₑ": 0.53, "electron_masses_by_direction_mₑ": {"along b": 0.51, "at 6° from the normal to the ab plane": 0.53, "at 6° from a": 0.54}, "electron_density_of_states_mass_mₑ": 0.52, "effective_density_of_conduction_states_at_300_K_per_cm3": 9.5e+18, "conduction_bottom_at": "Γ", "distance_to_the_next_conduction_band_eV": 0.74, "hole_mass_mₑ": 29, "hole_masses_by_direction_mₑ": {"at 3° from a": 14, "along b": 46, "at 3° from the normal to the ab plane": "over 50"}, "hole_density_of_states_mass_mₑ": 19, "effective_density_of_valence_states_at_300_K_per_cm3": 2.1e+21, "valence_top_at": "Γ", "distance_to_the_next_valence_band_eV": 0.0}, "structure": {"cell": {"a": 7.189, "b": 13.318, "c": 7.204, "beta": 105.33}, "sites": [["Sr", "2a", 0.19, 0, 0.3784], ["Sr", "2a", 0.2155, 0.7143, 0.6716], ["P", "2a", 0.0134, 0.7799, 0.1016], ["P", "2a", 0.2425, 0.4595, 0.0228], ["P", "2a", 0.2592, 0.4911, 0.4466], ["P", "2a", 0.318, 0.2695, 0.4985], ["P", "2a", 0.3243, 0.9666, 0.8817], ["P", "2a", 0.34, 0.1811, 0.8839], ["O", "2a", 0.079, 0.8212, 0.3], ["O", "2a", 0.0946, 0.552, 0.4727], ["O", "2a", 0.1238, 0.1846, 0.8908], ["O", "2a", 0.1443, 0.5239, 0.8617], ["O", "2a", 0.1464, 0.7505, 0.9882], ["O", "2a", 0.1521, 0.3537, 0.031], ["O", "2a", 0.1693, 0.1924, 0.4134], ["O", "2a", 0.2064, 0.3754, 0.4618], ["O", "2a", 0.2269, 0.979, 0.0359], ["O", "2a", 0.2553, 0.5065, 0.2223], ["O", "2a", 0.2469, 0.9033, 0.7091], ["O", "2a", 0.3517, 0.076, 0.7856], ["O", "2a", 0.3634, 0.2614, 0.7338], ["O", "2a", 0.4564, 0.5155, 0.5623], ["O", "2a", 0.455, 0.435, 0.0198], ["O", "2a", 0.479, 0.1921, 0.0709], ["O", "2a", 0.4942, 0.7748, 0.5459]], "relaxed_in": "r²SCAN", "starting_structure": "a measured one from the Crystallography Open Database"}, "ground_state": {"method": "r²SCAN", "program": "dft", "energy_above_hull_meV_per_atom": 0, "magnetic_order": "none"}, "notes_on_the_results": {"notes": ["Holes, whose edge lies at Γ: 14.1 mₑ at 3° from a, 45.6 along b and 100 at 3° from the normal to the ab plane, with a harmonic mean of 29.2. Their density-of-states mass, with all bands and valleys, is 19.1 mₑ. At the edge's own wavevector, the next band lies 0.02 eV lower. Among the states within 0.1 eV of the edge, that vertical distance falls to zero."]}, "run_times": {"this_property": ["r²SCAN single point with band energies, 6 runs (50 atoms, 20 k-points): from 37 s (bands at 21 k-points) to 5.6 min (bands at 320 k-points) on 16 vCPUs (AMD EPYC), summing to 15 min.", "BoltzTraP2, band interpolation and Boltzmann transport (50 atoms, 14 bands, 341 irreducible k-points): 14 s on 4 vCPUs (AMD EPYC).", "Together these used 4.1 vCPU-hours."]}}